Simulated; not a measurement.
{"formula": "Li2Fe2Br7", "space_group": "Pc", "property": "electric field gradients and quadrupole couplings", "method": {"name": "r²SCAN+U+rVV10 (U = 2.5 eV on Fe)", "program": "dft", "known_error": "In our tests on 74 crystals, none a known magnet or with a U, 83 quadrupole couplings lay typically 10% from the measured ones, but small ones can be far off, and in four salts with nearly degenerate d orbitals Fe's Mössbauer splittings were mostly 1.6 to 3 times too large."}, "notes": ["The gradients are for atoms at rest. Vzz is the tensor's principal value of largest size. A coupling is the size of eQVzz/h, for the isotope's tabulated quadrupole moment Q (Stone, IAEA, INDC(NDS)-0833, 2021). A site's number counts its element's sites in the structure's order.", "The gradients are those of the magnetic state, whose order, uneven filling of the orbitals or slight distortion can give a site a gradient or an asymmetry that the structure's symmetry forbids. Where it makes a site's atoms differ, the largest is given. An NQR line leaves out the hyperfine field of that order, which would split it.", "The remaining notes are on the crystal's structure and ground state.", "In our tests on five chlorides and bromides, the gap in r²SCAN with a U was up to 1.5 eV too narrow.", "r²SCAN+U+rVV10 can choose the wrong magnetic order, or give one to a crystal that really has none.", "With a U, an order of the d orbitals can distort a crystal far more than it really does."], "caution": "Some of these results are doubtful; see the notes after them.", "values": {"sites": {"Li1": {"Vzz_1e21_V_per_m2": 0.046, "asymmetry": 0.64, "isotope": "7Li", "quadrupole_coupling_size_MHz": 0.045, "highest_NQR_line_MHz": 0.024}, "Li2": {"Vzz_1e21_V_per_m2": 0.06, "asymmetry": 0.51, "isotope": "7Li", "quadrupole_coupling_size_MHz": 0.058, "highest_NQR_line_MHz": 0.03}, "Fe1": {"Vzz_1e21_V_per_m2": -2.81, "asymmetry": 0.47}, "Fe2": {"Vzz_1e21_V_per_m2": 16.8, "asymmetry": 0.2}, "Br1": {"Vzz_1e21_V_per_m2": 17.3, "asymmetry": 0.96, "Vzz_axis": "towards a neighbouring Fe", "isotope": "79Br", "quadrupole_coupling_size_MHz": 129, "highest_NQR_line_MHz": 73.8}, "Br2": {"Vzz_1e21_V_per_m2": -19.5, "asymmetry": 0.36, "Vzz_axis": "at 89° to its shortest bond (to Fe)", "isotope": "79Br", "quadrupole_coupling_size_MHz": 146, "highest_NQR_line_MHz": 74.5}, "Br3": {"Vzz_1e21_V_per_m2": 22.0, "asymmetry": 0.29, "Vzz_axis": "towards a neighbouring Fe", "isotope": "79Br", "quadrupole_coupling_size_MHz": 164, "highest_NQR_line_MHz": 83.2}, "Br4": {"Vzz_1e21_V_per_m2": 21.7, "asymmetry": 0.32, "Vzz_axis": "towards a neighbouring Fe", "isotope": "79Br", "quadrupole_coupling_size_MHz": 162, "highest_NQR_line_MHz": 82.2}, "Br5": {"Vzz_1e21_V_per_m2": 19.5, "asymmetry": 0.51, "Vzz_axis": "towards a neighbouring Fe", "isotope": "79Br", "quadrupole_coupling_size_MHz": 146, "highest_NQR_line_MHz": 76.0}, "Br6": {"Vzz_1e21_V_per_m2": 20.9, "asymmetry": 0.43, "Vzz_axis": "towards a neighbouring Fe", "isotope": "79Br", "quadrupole_coupling_size_MHz": 156, "highest_NQR_line_MHz": 80.4}, "Br7": {"Vzz_1e21_V_per_m2": 22.0, "asymmetry": 0.36, "Vzz_axis": "towards a neighbouring Fe", "isotope": "79Br", "quadrupole_coupling_size_MHz": 164, "highest_NQR_line_MHz": 84.0}}}, "structure": {"cell": {"a": 6.948, "b": 14.695, "c": 6.615, "beta": 110.52}, "sites": [["Li", "2a", 0, 0.1363, 0], ["Li", "2a", 0.4118, 0.3239, 0.774], ["Fe", "2a", 0.6062, 0.1581, 0.3628], ["Fe", "2a", 0.993, 0.4248, 0.0722], ["Br", "2a", 0.1433, 0.2906, 0.9596], ["Br", "2a", 0.1443, 0.4338, 0.479], ["Br", "2a", 0.3031, 0.08, 0.3413], ["Br", "2a", 0.6149, 0.3035, 0.5032], ["Br", "2a", 0.6354, 0.4385, 0.0127], ["Br", "2a", 0.6357, 0.1643, 0.0134], ["Br", "2a", 0.8915, 0.0761, 0.5992]], "relaxed_in": "r²SCAN+U+rVV10 (U = 2.5 eV on Fe)", "starting_structure": "a calculated one from the Alexandria database"}, "ground_state": {"method": "r²SCAN+U+rVV10", "program": "dft", "energy_above_hull_meV_per_atom": 74, "magnetic_order": "antiferromagnetic"}, "notes_on_the_results": {"notes": ["By Löwdin's projections, Br3's p orbital along the axis of Vzz holds 1.72 electrons, and the two across it 1.91 each on average; Br4's p orbital along the axis of Vzz holds 1.70 electrons, and the two across it 1.88 each on average; Br7's p orbital along the axis of Vzz holds 1.73 electrons, and the two across it 1.91 each on average. These counts move charge from anions to cations, so they compare only between sites with like neighbours, and to about 0.03 electron. In our tests an imbalance of under 0.2 electron followed the gradient poorly.", "Where the asymmetry is near 1, Vzz's sign and axis say little.", "The remaining notes are on the crystal's structure and ground state.", "The crystal's relaxation moved far from the starting structure.", "The crystal's relaxation began in space group P2_1/c with 22 atoms in the primitive cell, and didn't keep that symmetry.", "The pattern of the opposed spins is in doubt, since the order that was lowest in rougher runs seems to lack a change of structure by which the ground state gained.", "The electrons with a U may settle in several states, and this is the lowest that a search found in this cell."]}, "run_times": {"this_property": ["r²SCAN+U+rVV10 single point with electric field gradients (22 atoms, 60 k-points, spin-polarised): 3.5 min on 16 vCPUs (Intel Xeon).", "r²SCAN+U+rVV10 single point (22 atoms, 60 k-points, spin-polarised): 3.6 min on 16 vCPUs (Intel Xeon).", "Together these used 1.9 vCPU-hours."]}}